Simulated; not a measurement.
{"formula": "MoNi2Rh2", "space_group": "C2/m", "property": "magnetic ground state among collinear orders", "method": {"name": "r²SCAN", "program": "dft", "known_error": "On metals of V to Ni other than oxides and halides in our tests, it told rightly whether a magnet has a net moment or is an antiferromagnet in 82 of 96, made strong magnets' net moments 14% too large on average, and gave moments to 13 of 22 that have no magnetic order. Its competing phases and elements may have used any of our builds. Put on one zero, their energies agreed within 0.13 meV per atom in nine of ten, but about one magnetic run in fifty ended in another state."}, "notes": ["The moments are spins alone, and a site's is that within a sphere whose radius is about 0.4 of its atom's shortest bond.", "A label such as Ni1 counts that element's sites, in the structure's order.", "Moments that are too large can reverse the polarisation's sign, as they do in iron.", "In our tests r²SCAN made most magnetic metals' net moments too large, a few by over half. A weak moment can be several times too large, and even a large one may not be real."], "caution": "Some of these results are doubtful; see the notes after them.", "values": {"magnetic_order": "ferromagnetic", "kind_of_order_is_decided_in_this_method": false, "net_moment_μB_per_formula_unit": 0.88, "magnetisation_T": 0.16, "site_moments_μB": {"Mo": -0.04, "Ni1": 0.33, "Ni2": 0.38, "Rh1": 0.09, "Rh2": 0.19}, "spin_polarisation_at_fermi_level_percent": -18, "list_of_orders": [{"order": "parallel spins", "energy_meV_per_magnetic_atom": 0}, {"order": "spins opposed in all of the Ni1–Ni1 pairs at 2.84 Å (0.1 μB on Rh)", "energy_meV_per_magnetic_atom": 2.0}, {"order": "no moments", "energy_meV_per_magnetic_atom": 3.3}]}, "structure": {"cell": {"a": 8.338, "b": 3.644, "c": 8.428, "beta": 90.83}, "sites": [["Mo", "4i", 0.2463, 0, 0.252], ["Ni", "4i", 0.0539, 0, 0.841], ["Ni", "4i", 0.1545, 0, 0.5442], ["Rh", "4i", 0.3517, 0, 0.9492], ["Rh", "4i", 0.4535, 0, 0.6468]], "relaxed_in": "r²SCAN", "starting_structure": "a calculated one from the Alexandria database"}, "ground_state": {"method": "r²SCAN", "program": "dft", "energy_above_hull_meV_per_atom": 82}, "notes_on_the_results": {"notes": ["By their coarse meshes of k-points, the list's energies can be several meV off.", "The polarisation is averaged over about 0.1 eV, and is negative since it favours the minority spin.", "The magnetic order is undecided, since the lowest states are too close to rank with confidence. One of them has opposed spins and no net moment, and the values are for another. DFT often gives a metal weak moments that the real one lacks, so this one's may not be real.", "This is the lowest state found from 39 collinear starts. The list's distances and energies, per magnetic atom, are from rougher runs with fewer k-points, on the structure relaxed from parallel spins. With the full k-points, and relaxed only where that promised a gain, the best other state lies 1.6 meV per magnetic atom higher. The atoms that count as magnetic here are all of the Ni and half of the Rh."]}}